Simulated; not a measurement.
{"formula": "KAgPuS3", "space_group": "Cmcm", "property": "band gap", "method": {"name": "HSE06, without phonons or spin–orbit coupling", "program": "dft", "known_error": "We have no test on such magnets, and in our tests on four magnetic dioxides of actinides HSE06 missed the measured gap by 0.3 eV on average."}, "notes": ["Whether the gap is direct is judged in the zone of the magnetic cell, which is twice as large as the crystal's primitive cell and folds its bands.", "Spin–orbit coupling, which is left out, splits a partly filled f shell, and may change this gap markedly.", "The remaining notes are on the crystal's structure and ground state.", "A partly filled 5f shell has several states in r²SCAN, and a calculation can end in one that is up to 0.1 eV per atom above the lowest, with another gap and another ranking of the magnetic orders.", "r²SCAN puts the filled 5f levels of plutonium too high and the empty ones too low, so the real gap may be much wider than r²SCAN's.", "r²SCAN+rVV10 can choose the wrong magnetic order, or give one to a crystal that really has none."], "caution": "The crystal's structure or ground state is in some doubt; see the notes after the results.", "values": {"band_gap_eV": 1.41, "gap_type": "indirect", "least_direct_gap_eV": 1.54, "band_gap_with_spin_orbit_eV": null}, "structure": {"cell": {"a": 4.093, "b": 13.676, "c": 10.436}, "sites": [["K", "4c", 0, 0.2601, 0.25], ["Ag", "4c", 0, 0.5482, 0.25], ["Pu", "4a", 0, 0, 0], ["S", "4c", 0, 0.9373, 0.25], ["S", "8f", 0, 0.3723, 0.539]], "relaxed_in": "r²SCAN+rVV10", "starting_structure": "a guess, made by putting other elements into another crystal's structure, and relaxing or resizing it with learned potentials"}, "ground_state": {"method": "r²SCAN+rVV10", "program": "dft", "energy_above_hull_meV_per_atom": 0, "band_gap_eV": 0.32, "band_gap_with_spin_orbit_eV": 0.28, "magnetic_order": "antiferromagnetic", "kind_of_order_is_decided_in_this_method": false}, "notes_on_the_results": {"notes": ["HSE06 with spin–orbit coupling isn't set up here for magnets. The change that the coupling makes in r²SCAN+rVV10 would leave a gap of 1.37 eV, but what it does to this partly filled shell there needn't hold in HSE06.", "The remaining notes are on the crystal's structure and ground state.", "The ground state's moments on plutonium are the spins alone, without the orbital moments that spin–orbit coupling brings. The real moments on plutonium, and their order, may be quite different, or they may vanish.", "The magnetic order is undecided, since the lowest states are too close to rank with confidence."]}, "run_times": {"this_property": ["HSE06 single point with band energies, 2 runs (24 atoms, 12 k-points, bands at 6 k-points, spin-polarised): 10 to 16 min each on 32 vCPUs (Intel Xeon).", "PBEsol+U single point, with its SCF unconverged (24 atoms, 6 k-points, spin-polarised): 1.7 min on 4 vCPUs (Intel Xeon).", "PBEsol+U single point, 2 runs (24 atoms, 6 k-points, spin-polarised): 25 s to 7.4 min each on 4 vCPUs (Intel Xeon).", "PBEsol+U search for the lowest filling of the orbitals (24 atoms, 6 k-points, spin-polarised, light settings): 4.3 min on 4 vCPUs (Intel Xeon).", "Together these used 15 vCPU-hours."]}}